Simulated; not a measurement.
{"formula": "Ga2GeO5", "space_group": "Cmcm", "property": "point defect", "of": {"defect": "interstitial Ge"}, "method": {"name": "DD-RSH-CAM supercell at one k-point, with the atoms held where r²SCAN left them after a search in PBEsol, and corrected for its size", "program": "VASP 6.6.1, with our DFT code for the band gap and the permittivities, and pydefect 0.10.1 for the correction"}, "notes": ["Charges from +4 to 0 were calculated, in a supercell of 80 atoms whose images lie 9.6 Å apart. There, at one mean-value k-point, away from Γ, VASP relaxed 19 defect structures with PBEsol, and then, with r²SCAN, the best at each charge that the defect held. A relaxation stops, often at its first step in the second functional, once it is predicted to gain under 4 meV more in the first or 8 meV in the second, and that gain is counted. One that runs out of steps may have up to 50 meV left. The size correction (after Kumagai and Oba) uses a static permittivity of 10 to 36 by axis.", "Only its likeliest places were calculated, so a lower one may have been missed. Only the nearest neighbours are listed, so longer bonds may be left out.", "In our tests on nine oxides of Zn, Cd or main-group metals, DD-RSH-CAM's gap was always wider than the measured one, by 0.7 eV on average. So this gap may be too wide, and levels may lie nearer one edge or both than is given.", "The remaining notes are on the crystal's structure and ground state.", "The gap in r²SCAN is typically 20 to 30% too narrow, by our tests."], "caution": "Some of these results are doubtful; see the notes after them.", "structure": {"cell": {"a": 3.65, "b": 9.767, "c": 9.594}, "sites": [["Ga", "8f", 0, 0.133, 0.0678], ["Ge", "4c", 0, 0.8149, 0.25], ["O", "4c", 0, 0.2566, 0.25], ["O", "8f", 0, 0.0549, 0.6157], ["O", "8f", 0, 0.3112, 0.589]], "relaxed_in": "r²SCAN", "starting_structure": "a calculated one from the Alexandria database"}, "values": {"host_band_gap_eV": 6.11, "stable_charges": null, "transition_levels": [{"charges": "+4/+2", "above_valence_band_eV": 3.85, "below_conduction_band_eV": 2.26}, {"charges": "+2/0", "above_valence_band_eV": null, "below_conduction_band_eV": null}]}, "ground_state": {"method": "r²SCAN", "program": "our DFT code", "energy_above_hull_meV_per_atom": 56, "magnetic_order": "none"}, "notes_on_the_results": {"notes": ["VASP then ran DD-RSH-CAM on five of the defect's structures and on the perfect cell, with the atoms held. Those are the states that were stable in r²SCAN or might become so, and the hybrid hasn't tested any other charge. The valence-band top is the perfect cell's highest level, moved by r²SCAN's step from its k-point to the true top, and the gap of 6.1 eV is DD-RSH-CAM's by our DFT code. DD-RSH-CAM's share of exact exchange falls from 100% at short range to 27% at long range, which is the inverse of the crystal's electronic permittivity, and is half way between at 0.3 Å.", "A carrier that is widely spread in r²SCAN isn't shown to be localised in the hybrid. In so small a cell its exchange with itself and the size correction then make its level too deep, so that isn't settled.", "As the Fermi level rises through the gap, the defect's charge seems to go from +4 to +2, then 0. (+4/+2) lies 3.85 eV above the valence-band top and 2.26 eV below the conduction-band bottom. It takes more than one electron at once (negative U), and there the charge +3 lies 0.60 eV higher. (+2/0) isn't settled, and came out 5.88 eV above the valence-band top and 0.23 eV below the conduction-band bottom. It takes more than one electron at once (negative U), and there the charge +1 lies 0.16 eV higher by a hydrogen-like estimate. No negative state was found to be stable in the gap.", "Counting from the valence-band top, the study from r²SCAN's energies, in HSE06's gap of 4.5 eV, has (+4/+2) at 2.63 eV; (+2/+1) shallow, about 0.065 eV from the conduction-band bottom by a hydrogen-like model; (+1/0) shallow, about 0.016 eV from the conduction-band bottom by a hydrogen-like model. That puts (+4/+2) 1.92 eV below HSE06's conduction-band bottom.", "At a charge of +2, it has 7 O at 2.18 to 2.49 Å. At a charge of 0, it has 2 O at 2.01 Å, and 2 O atoms have moved 0.6 to 0.7 Å away from it. At a charge of +4, it has 6 O at 1.96 Å.", "In DD-RSH-CAM some of the charge is in a band at a charge of +1, so that state is left out.", "At a charge of 0, DD-RSH-CAM leaves a force of 0.7 eV/Å, net of any in the perfect cell, on an atom, so that state might gain up to some tenths of an eV by relaxing.", "No run was made at a negative charge, since the search stops where PBEsol shows no level of the defect's own for more electrons, so such a state isn't ruled out."], "on_the_method": {"known_error": "This sort of defect wasn't checked systematically, but donors' levels deeper than 0.1 eV were 0.4 eV from measured ones on average, and anion vacancies' 0.2 eV."}}, "run_times": {"this_property": ["Our DFT code, r²SCAN DFPT permittivity and Born charges with their ground state (16 atoms, 81 k-points, further k-points of its own for the field's response): 11 s on 16 vCPUs (AMD EPYC).", "Our DFT code, RPA@r²SCAN dielectric matrix at one q-point with its ground state (16 atoms, 5 k-points, 713 empty bands, 150 eV screening cutoff): 18 s on 16 vCPUs (Intel Xeon).", "Our DFT code, DD-RSH-CAM single point (16 atoms, 30 k-points): 26 s on 16 vCPUs (AMD EPYC).", "Our DFT code, DD-RSH-CAM's screened stand-in single point with band energies (16 atoms, 30 k-points, bands at 3 k-points): 50 s on 16 vCPUs (Intel Xeon).", "Our DFT code, r²SCAN single point (16 atoms, 81 k-points): 7 s on 4 vCPUs (AMD EPYC).", "Our DFT code, HSE06 single point with band energies (16 atoms, 30 k-points, bands at 3 k-points): 43 s on 16 vCPUs (AMD EPYC).", "Our DFT code, r²SCAN single point with band energies (16 atoms, 108 k-points, bands at 4 k-points): 9 s on 4 vCPUs (AMD EPYC).", "Our DFT code, r²SCAN DFPT Γ-point phonons, permittivity and Born charges with their ground state (16 atoms, 81 k-points, further k-points of its own for the field's response): 37 s on 16 vCPUs (AMD EPYC).", "pydefect, finite-size charge corrections, 22 runs: 2 to 4 s each on 4 vCPUs (AMD EPYC), summing to 69 s.", "Its runs, timed or not, include those on the perfect crystal, and the semilocal search for the defect's structures."]}}